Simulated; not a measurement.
{"formula": "Ba2ZnFeO6", "space_group": "Fm-3m", "property": "magnetocrystalline anisotropy and orbital moments", "method": {"name": "r²SCAN with spin–orbit coupling, by second variation with a local stand-in for r²SCAN's exchange–correlation kernel in the spins' response", "program": "dft", "known_error": "On 20 ferromagnetic metals in our tests, given their measured structures and orders, it had the measured easy direction for 15 and the anisotropy constant within a factor of two for 10, but another order can reverse its sign."}, "notes": ["The finest k-mesh has 343 points, with 79 empty bands and a smearing of 0.1 eV.", "By its cubic symmetry the crystal has no anisotropy of second order.", "The remaining notes are on the crystal's structure and ground state.", "r²SCAN+U can choose the wrong magnetic order, or give one to a crystal that really has none."], "caution": "The crystal's structure or ground state is in some doubt; see the notes after the results.", "structure": {"cell": {"a": 7.969}, "sites": [["Ba", "8c", 0.25, 0.25, 0.25], ["Zn", "4a", 0, 0, 0], ["Fe", "4b", 0.5, 0.5, 0.5], ["O", "24e", 0.2637, 0, 0]], "relaxed_in": "r²SCAN+U (U = 2.5 eV on Fe)", "starting_structure": "a calculated one from the Alexandria database"}, "values": {"anisotropy_constant_MJ_per_m3": null}, "ground_state": {"method": "r²SCAN+U", "program": "dft", "energy_above_hull_meV_per_atom": 114, "magnetic_order": "ferromagnetic"}, "notes_on_the_results": {"notes": ["None of the figures below is given as a value, since it is an oxide or a halide that comes out as a metal, which is often false and then spoils the anisotropy.", "Spin–orbit coupling is added to the collinear state by second variation. In r²SCAN the spin moments within atomic spheres are Fe 2.34, O 0.22 μB. This calculation leaves out the U, so its moments and gap differ from the ground state's. The net spin moment gives μ₀M = 0.37 T.", "Orbital moments within atomic spheres, in second variation, with the spins along a, and positive where parallel to the atom's spin: Ba 0.002; Fe 0.003; O 0.007 μB.", "The remaining notes are on the crystal's structure and ground state.", "The Fe ions lie on a symmetry axis and, by a rough count from the net moment, may have their d level partly filled. Uniform strains that split it led to no clearly lower state, but no run started from a Jahn–Teller distortion that alternates from ion to ion. So r²SCAN+U could have missed a gap that needs such a distortion, or an order of the orbitals or charges.", "The crystal comes out as a metal with its U, which suits insulators: a U favours moments, and an order of charges or orbitals that would open a gap can be missed."]}, "run_times": {"this_property": ["r²SCAN single point with force-theorem magnetic anisotropy (10 atoms, 7×7×7 k-mesh, spin-polarised): 39 s on 4 vCPUs (Intel Xeon)."]}}